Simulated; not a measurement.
{"material": "amorphous LuScO₃ on GaN", "family": "amorphous insulators on GaN and silicon carbide", "design": {"channel": "GaN", "host": "Lu", "guest": "Sc", "share": 0.5, "nitrogen": 0}, "what": "one cell of amorphous LuScO₃", "formula": "Lu21Sc21O63", "method": "Quenched from the melt with the learned potential PET-MAD, which also gave the vibrations, and relaxed with its cell in r²SCAN (our DFT code). The gap with vibrations is from one snapshot, so its difference from the gap at rest is noisy. A gap is at Γ. It passes over one filled level for every 20 anions, and up to as many empty ones that are spread over fewer than ten atoms. The optical permittivity is from r²SCAN in VASP.", "check_against_measurements": {"summary": "Barriers for holes were compared with 18 photoemission values from three groups, mostly of simple oxides on GaN. A change of insulator within one group's values was 0.63 eV off, against 1.03 eV for predicting no change, but among the metal oxides alone it was hardly better than predicting no change. Barriers for electrons failed the same check (1.6 eV off, no better than no change), and oxynitrides, the interface's own dipole and the other properties are unchecked.", "properties": {"barrier for holes": {"bar": "missed, with an error in a change of 0.63 eV, where 0.5 was allowed and predicting no change gives 1.03", "least_change_taken_as_resolved": "0.65 eV"}}, "failed": {"barrier for electrons": "an error in a change of 1.63 eV, against a bar of 0.50 and 1.60 for predicting no change"}}, "caveats": ["The hybrid's gaps of these glasses can miss those of real films by about 2 eV either way. Silica's is 9.9 eV against a measured 8.9 (Afanas'ev and Stesmans, 2000), and MgO's barriers on GaN are 2.3 eV for holes and 0.1 for electrons, against a measured 1.2 and 2.8 (Supardan and colleagues, 2019)."], "caution": "Some of these results are doubtful; see the notes after them.", "quench_ps": 13.8, "partly_crystallised": false, "density_g_cm3": 6.668, "optical_permittivity_zz": 3.92, "gap_ev": {"r2scan": 4.015, "hse06": 5.114, "dielectric_dependent_pbe0": 5.902, "dielectric_dependent_pbe0_with_vibrations": 5.575}, "cations": {"Lu": {"anions_around": 6.429, "median_bond_angstrom": 2.251}, "Sc": {"anions_around": 5.571, "median_bond_angstrom": 2.095}}, "largest_force_left_ev_angstrom": 0.038, "structure_from_learned_potential": {"lattice_angstrom": [[11.19, 0.0, 0.0], [0.0, 11.19, 0.0], [0.0, 0.0, 11.19]], "sites_fractional": [["O", 0.1805, 0.0706, 0.7837], ["O", 0.3004, 0.8489, 0.033], ["O", 0.6785, 0.8644, 0.8162], ["O", 0.7409, 0.7288, 0.1589], ["O", 0.5765, 0.1087, 0.9816], ["O", 0.9644, 0.8662, 0.199], ["Sc", 0.3696, 0.4244, 0.2373], ["Sc", 0.9049, 0.5895, 0.4857], ["Sc", 0.3862, 0.2629, 0.4914], ["O", 0.6347, 0.9683, 0.4543], ["Lu", 0.2634, 0.1891, 0.1373], ["O", 0.5191, 0.765, 0.9906], ["O", 0.8117, 0.2336, 0.519], ["Sc", 0.9785, 0.2787, 0.4522], ["Sc", 0.7045, 0.7592, 0.9732], ["O", 0.4296, 0.23, 0.7105], ["Lu", 0.7088, 0.9154, 0.24], ["Sc", 0.1894, 0.4553, 0.5341], ["O", 0.1322, 0.811, 0.78], ["O", 0.1941, 0.7089, 0.2055], ["Lu", 0.374, 0.4253, 0.763], ["Lu", 0.7163, 0.4319, 0.9339], ["Lu", 0.1902, 0.1031, 0.3996], ["O", 0.3302, 0.007, 0.2282], ["O", 0.2445, 0.521, 0.3626], ["O", 0.3674, 0.4289, 0.5664], ["Lu", 0.821, 0.4293, 0.2009], ["O", 0.2337, 0.6392, 0.5777], ["O", 0.3939, 0.7708, 0.4275], ["O", 0.8744, 0.9255, 0.5817], ["Lu", 0.3341, 0.6661, 0.0108], ["O", 0.6941, 0.3044, 0.2959], ["O", 0.4149, 0.5628, 0.1362], ["O", 0.9625, 0.437, 0.929], ["Sc", 0.2261, 0.928, 0.8844], ["O", 0.8085, 0.8038, 0.3829], ["Lu", 0.4452, 0.6083, 0.5174], ["O", 0.3523, 0.0722, 0.5013], ["O", 0.7868, 0.2973, 0.068], ["Lu", 0.9403, 0.8112, 0.745], ["O", 0.1737, 0.28, 0.4917], ["O", 0.334, 0.2549, 0.3201], ["O", 0.9577, 0.5702, 0.1429], ["Sc", 0.9871, 0.6098, 0.9535], ["Lu", 0.6343, 0.2906, 0.6769], ["Lu", 0.4548, 0.9456, 0.3706], ["Lu", 0.6206, 0.2203, 0.1382], ["O", 0.4458, 0.2895, 0.1091], ["O", 0.023, 0.6493, 0.3731], ["O", 0.3703, 0.6221, 0.8114], ["Sc", 0.721, 0.836, 0.5416], ["O", 0.5659, 0.2567, 0.4896], ["Lu", 0.5713, 0.6402, 0.202], ["Sc", 0.9231, 0.9203, 0.0297], ["O", 0.1767, 0.4494, 0.7278], ["O", 0.5599, 0.358, 0.8532], ["O", 0.5853, 0.0723, 0.2495], ["O", 0.1051, 0.1029, 0.2273], ["O", 0.9657, 0.3222, 0.2785], ["O", 0.6762, 0.6132, 0.8614], ["O", 0.8919, 0.0955, 0.0104], ["O", 0.9161, 0.9923, 0.8092], ["Sc", 0.8845, 0.1033, 0.6486], ["Lu", 0.2108, 0.7286, 0.4062], ["O", 0.8263, 0.6897, 0.6134], ["O", 0.0934, 0.9634, 0.002], ["O", 0.5127, 0.5182, 0.3527], ["O", 0.0926, 0.2311, 0.0238], ["Sc", 0.4426, 0.2254, 0.9305], ["O", 0.9979, 0.6168, 0.7671], ["Lu", 0.7289, 0.0386, 0.886], ["Sc", 0.6427, 0.4194, 0.4224], ["O", 0.7344, 0.927, 0.0497], ["Sc", 0.9586, 0.1859, 0.1503], ["O", 0.8929, 0.7652, 0.9359], ["O", 0.1421, 0.907, 0.3829], ["O", 0.7198, 0.1315, 0.7221], ["Sc", 0.1234, 0.5472, 0.2288], ["Sc", 0.6946, 0.1457, 0.4001], ["O", 0.3368, 0.0879, 0.9897], ["O", 0.3895, 0.9187, 0.783], ["Lu", 0.1696, 0.9029, 0.1743], ["O", 0.9934, 0.4448, 0.5402], ["Sc", 0.1494, 0.3959, 0.9731], ["O", 0.6003, 0.479, 0.5885], ["O", 0.0157, 0.1041, 0.4898], ["O", 0.673, 0.5085, 0.1037], ["O", 0.8329, 0.0685, 0.2966], ["O", 0.9774, 0.2245, 0.7451], ["Lu", 0.3381, 0.0696, 0.6897], ["Lu", 0.9717, 0.4139, 0.7377], ["Sc", 0.7014, 0.5851, 0.6913], ["Lu", 0.5076, 0.776, 0.7917], ["O", 0.1633, 0.5885, 0.9577], ["Lu", 0.4597, 0.953, 0.0755], ["Sc", 0.0345, 0.1217, 0.8821], ["O", 0.5321, 0.838, 0.2279], ["O", 0.5787, 0.7187, 0.617], ["O", 0.3026, 0.3394, 0.9125], ["Sc", 0.8921, 0.708, 0.2451], ["Lu", 0.9504, 0.9493, 0.3962], ["O", 0.7776, 0.4224, 0.7401], ["Sc", 0.1825, 0.6396, 0.7526], ["O", 0.2096, 0.4077, 0.1452], ["O", 0.7833, 0.5334, 0.3691]]}, "structure_after_r2scan": {"lattice_angstrom": [[11.192, -0.076, 0.155], [-0.076, 11.198, -0.056], [0.155, -0.056, 11.183]], "sites_fractional": [["O", 0.1843, 0.0692, 0.7844], ["O", 0.2985, 0.8478, 0.0317], ["O", 0.6842, 0.8644, 0.8173], ["O", 0.7407, 0.7342, 0.162], ["O", 0.5722, 0.1049, 0.9842], ["O", 0.9638, 0.8634, 0.1986], ["Sc", 0.3631, 0.4274, 0.2417], ["Sc", 0.9054, 0.585, 0.4844], ["Sc", 0.3926, 0.2615, 0.4927], ["O", 0.6343, 0.9725, 0.46], ["Lu", 0.2634, 0.1884, 0.1374], ["O", 0.5176, 0.7653, 0.9945], ["O", 0.8109, 0.2342, 0.5234], ["Sc", 0.9777, 0.2796, 0.449], ["Sc", 0.7051, 0.7566, 0.9756], ["O", 0.43, 0.2304, 0.6973], ["Lu", 0.7123, 0.9167, 0.2405], ["Sc", 0.1892, 0.4533, 0.5342], ["O", 0.1317, 0.809, 0.7846], ["O", 0.1995, 0.7078, 0.2046], ["Lu", 0.3732, 0.4219, 0.7597], ["Lu", 0.6989, 0.4368, 0.9277], ["Lu", 0.1916, 0.1031, 0.4046], ["O", 0.3317, 0.0063, 0.2296], ["O", 0.2409, 0.522, 0.3619], ["O", 0.3677, 0.4291, 0.5621], ["Lu", 0.8216, 0.4259, 0.1843], ["O", 0.2352, 0.6389, 0.5768], ["O", 0.3962, 0.7715, 0.4276], ["O", 0.8751, 0.9262, 0.5857], ["Lu", 0.3331, 0.6642, 0.0132], ["O", 0.6974, 0.3061, 0.2897], ["O", 0.415, 0.5606, 0.1345], ["O", 0.9672, 0.4338, 0.933], ["Sc", 0.2272, 0.9272, 0.8859], ["O", 0.8042, 0.8078, 0.3851], ["Lu", 0.4443, 0.612, 0.5197], ["O", 0.353, 0.0723, 0.5], ["O", 0.7613, 0.3031, 0.0491], ["Lu", 0.9397, 0.8085, 0.7465], ["O", 0.1677, 0.2803, 0.4889], ["O", 0.3377, 0.2571, 0.322], ["O", 0.9596, 0.5719, 0.1432], ["Sc", 0.9888, 0.6074, 0.9549], ["Lu", 0.6405, 0.2895, 0.6693], ["Lu", 0.4565, 0.9481, 0.3717], ["Lu", 0.6117, 0.2197, 0.1396], ["O", 0.4423, 0.2906, 0.1046], ["O", 0.0226, 0.6526, 0.3731], ["O", 0.3711, 0.6207, 0.8094], ["Sc", 0.7201, 0.8407, 0.5456], ["O", 0.5706, 0.26, 0.4847], ["Lu", 0.5668, 0.6453, 0.201], ["Sc", 0.924, 0.9181, 0.0288], ["O", 0.1763, 0.4484, 0.7262], ["O", 0.5504, 0.3584, 0.8442], ["O", 0.5888, 0.0736, 0.2562], ["O", 0.1079, 0.098, 0.2343], ["O", 0.9604, 0.3203, 0.2736], ["O", 0.6619, 0.6189, 0.8554], ["O", 0.8921, 0.0959, 0.0186], ["O", 0.9192, 0.9903, 0.8161], ["Sc", 0.8867, 0.1042, 0.6505], ["Lu", 0.2128, 0.7282, 0.4066], ["O", 0.8289, 0.6902, 0.6117], ["O", 0.0944, 0.9655, 0.0057], ["O", 0.5125, 0.5239, 0.3513], ["O", 0.0956, 0.2272, 0.0307], ["Sc", 0.4418, 0.224, 0.93], ["O", 0.9985, 0.6138, 0.7682], ["Lu", 0.7322, 0.0406, 0.891], ["Sc", 0.6434, 0.4256, 0.414], ["O", 0.7344, 0.926, 0.0491], ["Sc", 0.9646, 0.1728, 0.1629], ["O", 0.8917, 0.761, 0.9367], ["O", 0.1417, 0.9045, 0.3871], ["O", 0.7214, 0.1336, 0.7273], ["Sc", 0.121, 0.5498, 0.2292], ["Sc", 0.6972, 0.1474, 0.3985], ["O", 0.3351, 0.086, 0.9894], ["O", 0.3938, 0.9165, 0.7847], ["Lu", 0.1693, 0.9009, 0.1756], ["O", 0.9929, 0.4437, 0.5396], ["Sc", 0.1486, 0.3926, 0.9767], ["O", 0.6043, 0.4799, 0.5829], ["O", 0.0121, 0.1051, 0.4909], ["O", 0.6789, 0.5243, 0.0976], ["O", 0.8394, 0.0692, 0.2974], ["O", 0.9789, 0.2234, 0.7506], ["Lu", 0.3432, 0.0646, 0.6889], ["Lu", 0.9719, 0.4129, 0.7403], ["Sc", 0.7005, 0.5868, 0.6875], ["Lu", 0.5124, 0.774, 0.7953], ["O", 0.1643, 0.5863, 0.9576], ["Lu", 0.4596, 0.9504, 0.0743], ["Sc", 0.0367, 0.1216, 0.8852], ["O", 0.5332, 0.8417, 0.2273], ["O", 0.58, 0.7202, 0.6162], ["O", 0.3001, 0.3338, 0.9091], ["Sc", 0.886, 0.705, 0.2484], ["Lu", 0.9519, 0.9472, 0.3982], ["O", 0.7771, 0.4264, 0.7396], ["Sc", 0.1849, 0.6385, 0.7542], ["O", 0.2079, 0.4082, 0.1472], ["O", 0.7896, 0.5346, 0.36]]}, "notes_on_the_results": {"known_limit": "Against 12 measured cases on GaN and SiC, ten of this method's conduction edges were within about 0.8 eV, as often high as low. MgO's was about 3 eV too low, and that of an oxide of Al and Ti 1.5 eV too high. So a change in the barrier for electrons between insulators was no better than predicting none. "}, "run_times": ["r²SCAN and HSE06 on the channel's crystal in our DFT code (4 atoms): 11 s on 16 vCPUs (Intel Xeon).", "melt, quench and vibrations of the glass with PET-MAD, 6 runs (105 atoms): 1,645 to 2,265 s each on 4 vCPUs (AMD EPYC).", "r²SCAN relaxation of the glass in our DFT code, 6 runs (105 atoms): 235 to 772 s each on 16 vCPUs (AMD EPYC, Intel Xeon).", "levels of the glass in our DFT code, once with HSE06 and twice with dielectric-dependent PBE0, 6 runs (105 atoms): 438 to 767 s each on 16 vCPUs (AMD EPYC, Intel Xeon).", "melt and quench of the insulator on the channel with PET-MAD, 10 runs (287 atoms): 771 to 1,441 s each on 16 vCPUs (AMD EPYC, Intel Xeon).", "r²SCAN relaxation of the stack in our DFT code, 10 runs (377 atoms): 451 to 711 s each on 16 vCPUs (AMD EPYC, Intel Xeon)."]}